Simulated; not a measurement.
{"formula": "SrMg4Ga2", "space_group": "Cmmm", "property": "surface energy and work function", "of": {"face": "(1 3 1)", "termination": "Ga, with 2 Mg at 0.54 Å beneath it as cut"}, "method": {"name": "r²SCAN on a slab", "program": "dft", "known_error": "In our r²SCAN tests, work functions were 0.2 eV too low on average and up to 0.7 (37 faces of 16 crystals), and five elements' mean surface energies within 21% of measurement; compounds' are untested."}, "notes": ["The surface stress is rough: in our test on one face of a metal, it went from 0.8 to 1.9 N/m with the mesh and the thickness.", "The cut breaks 13.3 Mg–Mg (3.20 to 3.22 Å), 6.6 Mg–Ga (2.79 to 2.80 Å), 6.6 Sr–Ga (3.46 Å) and 6.6 Sr–Mg (3.67 Å) bonds per nm², for the two new faces together.", "The slab is bare and stoichiometric. A learned potential (PET-OMat) chose its cut and starting positions, from which r²SCAN relaxed it. A reconstruction may have been missed, and no other thickness was tried."], "values": {"surface_energy_J_per_m2": 0.75, "work_function_eV": 3.71, "tensile_surface_stress_averaged_over_directions_N_per_m": 0.5, "outer_atoms_move_out_from_slab_middle_A": {"Ga": -0.18}}, "structure": {"cell": {"a": 4.556, "b": 16.008, "c": 4.556}, "sites": [["Sr", "2a", 0, 0, 0], ["Mg", "4i", 0, 0.3202, 0], ["Mg", "4j", 0, 0.1794, 0.5], ["Ga", "4j", 0, 0.4214, 0.5]], "relaxed_in": "r²SCAN", "starting_structure": "a calculated one from the Alexandria database", "slab": {"atoms": 28, "thickness_A": 11.0, "surface_cell": {"a": 6.44, "b": 9.49, "gamma": 99.8}}}, "ground_state": {"method": "r²SCAN", "program": "dft", "energy_above_hull_meV_per_atom": 7, "magnetic_order": "none"}, "run_times": {"this_property": ["The learned potential PET-OMat, first guess at the structure, which DFT may not use (7 atoms): 12 s on 4 vCPUs (AMD EPYC).", "The learned potential PET-OMat, screening and relaxations of candidate slabs, 3 runs (at most 112 atoms): from 32 s (1 face) to 2.9 min (13 faces) on 16 vCPUs, summing to 4.1 min.", "r²SCAN relaxation in a fixed cell, 5 runs (cell with vacuum): from 12 s (14 atoms, 64 k-points, 4 steps) to 88 s (21 atoms, 64 k-points, 5 steps) on 16 vCPUs, summing to 3.8 min.", "r²SCAN single point, 10 runs: from 13 s (7 atoms, 1,296 k-points) to 99 s (28 atoms, 54 k-points, cell with vacuum) on 16 vCPUs, summing to 7.2 min.", "Together these used 4.0 vCPU-hours.", "These runs were for 5 cuts of its faces together."]}}